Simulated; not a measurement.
{"formula": "K3AgCu2Br8", "space_group": "P-3m1", "property": "magnetic ground state among collinear orders", "method": {"name": "r²SCAN+U+rVV10 (U = 3 eV on Cu)", "program": "dft", "known_error": "It can choose the wrong order, or give one to a crystal that really has none, and on three antiferromagnets of divalent Cu in our tests, r²SCAN with a U made the strongest coupling 1.3 to 1.9 times the measured one. Its competing phases and elements may have used any of our builds. Put on one zero, their energies agreed within 0.13 meV per atom in nine of ten, but about one magnetic run in fifty ended in another state."}, "notes": ["The moments are spins alone, and a site's is that within a sphere whose radius is about 0.4 of its atom's shortest bond.", "A label such as Br2 counts that element's sites, in the structure's order."], "caution": "Some of these results are doubtful; see the notes after them.", "structure": {"cell": {"a": 7.244, "c": 9.288}, "sites": [["K", "1a", 0, 0, 0], ["K", "2d", "1/3", "2/3", 0.3943], ["Ag", "1b", 0, 0, 0.5], ["Cu", "2d", "1/3", "2/3", 0.8141], ["Br", "2d", "1/3", "2/3", 0.0598], ["Br", "6i", 0.1668, 0.8332, 0.6814]], "relaxed_in": "r²SCAN+U+rVV10 (U = 3 eV on Cu)", "starting_structure": "a calculated one from the Alexandria database"}, "values": {"magnetic_order": "antiferromagnetic", "kind_of_order_is_decided_in_this_method": false, "net_moment_μB_per_formula_unit": 0.0, "site_moments_μB": {"Cu": [0.14, -0.14], "Br2": [0.04, -0.04]}, "list_of_orders": [{"order": "spins opposed in none of the Cu–Cu pairs at 5.42 Å and all at 7.18 Å", "energy_meV_per_magnetic_atom": -3.5}, {"order": "the ground state's order (spins opposed in all of the Cu–Cu pairs at 5.42 Å and all at 7.18 Å)", "energy_meV_per_magnetic_atom": -3.4}, {"order": "no moments", "energy_meV_per_magnetic_atom": 0}]}, "ground_state": {"method": "r²SCAN+U+rVV10", "program": "dft", "energy_above_hull_meV_per_atom": 67}, "notes_on_the_results": {"notes": ["By their coarse meshes of k-points, the list's energies can be several meV off.", "The magnetic order is undecided, since the lowest states are too close to rank with confidence. The values are for one of them. Spins are opposed in all of the Cu–Cu pairs at 5.42 Å and in all at 7.18 Å. The spins form alternating (001) layers, 3.5 to 5.8 Å apart.", "This is the lowest state found from nine collinear starts. The list's distances and energies, per Cu, are from rougher runs with fewer k-points, on the structure relaxed from parallel spins. With the full k-points, and relaxed only where that promised a gain, this state lies 1.6 meV per Cu below the state without moments. Relaxing this order promised next to no gain, so its structure is the one to which the parallel start relaxed. The order that is lowest in the list has no final run to set against this one, so the pattern of the opposed spins is in doubt.", "The ground state's Fermi level lies about 0.2 eV below a gap of about 3.0 eV, with 2 holes between them for every 14 atoms.", "The crystal comes out as a metal with its U, which suits insulators: a U favours moments, and an order of charges or orbitals that would open a gap can be missed."]}}